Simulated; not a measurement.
{"formula": "Ti2Fe2RhIrGa2", "space_group": "P-4m2", "property": "a calculation that gave no result", "of": {"calculation": "a Mössbauer calculation", "settings": {"element": "Ir"}}, "method": {"name": "a Mössbauer calculation, for the crystal as relaxed in r²SCAN", "program": "dft"}, "notes": ["The remaining notes are on the crystal's structure and ground state.", "r²SCAN puts the magnetic metals Cr, Fe and Co too low in energy beside many of their compounds, so one that has been made can seem unstable, most of all where that element is among its competing phases."], "caution": "The crystal's structure or ground state is in some doubt; see the notes after the results.", "structure": {"cell": {"a": 4.205, "c": 5.947}, "sites": [["Ti", "2g", 0, 0.5, 0.2492], ["Fe", "1a", 0, 0, 0], ["Fe", "1c", 0.5, 0.5, 0.5], ["Rh", "1b", 0.5, 0.5, 0], ["Ir", "1d", 0, 0, 0.5], ["Ga", "2g", 0, 0.5, 0.7525]], "relaxed_in": "r²SCAN", "starting_structure": "a calculated one from the Open Quantum Materials Database"}, "ground_state": {"method": "r²SCAN", "program": "dft", "energy_above_hull_meV_per_atom": 50, "magnetic_order": "antiferromagnetic"}, "notes_on_the_results": {"notes": ["The electrons settled in another state when they were calculated again.", "The remaining notes are on the crystal's structure and ground state.", "Only some starts reach its moments, and DFT often gives such a metal moments that the real one lacks, so this one's may not be real."]}, "run_times": {"this_calculation": ["r²SCAN single point with electric field gradients, 4 runs (16 atoms, spin-polarised, 800 eV cutoff): from 3.1 min (432 k-points) to 12 min (960 k-points) on 16 vCPUs (AMD EPYC), summing to 23 min."]}}